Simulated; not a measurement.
{"series": "Capture at the (+1/0) level of Ti_Ga in β-Ga₂O₃, alone and with a neighbouring defect", "what_changes": "the neighbour", "about": "These values are gathered from the members' own records, and the series may have further members that aren't given here. A pair of members is compared in the methods that have both. The methods disagree on it if two put it in opposite orders, each by more than any stated margin, and it's otherwise too close to tell if one is within that margin. Signs are counted likewise. A percentage is null where the mean size is within the margin. Agreement between methods doesn't show that they're right.", "quantities": [{"quantity": "the level above the valence band, in eV", "methods_and_checks": ["DFT, in supercells of 120 to 224 sites, with the screened hybrid HSE06, r²SCAN with 1/ε∞ of exact exchange (DD-r²SCAN), the middle-range hybrid HISS and plain r²SCAN. Each has its own band edges and its own curves, along the line between the two charges' minima. A small v is a vacancy. HSE06's levels passed their lab check, missing 55 measured ones, mostly in Si, Ge and GaN, by 0.13 eV on average (10% of the gap), while HISS's and r²SCAN's failed it. HSE06's differences within a host missed by 0.14 eV, nearly their own mean size, its only three in oxides were about 0.4 eV too shallow, and no gate oxide or silicon nitride was checked."], "members": [{"member": "Ti_Ga", "note": "It lies on site 2 of Ga's 2 kinds (6 O at a mean 2.00 Å in the crystal).", "HSE06": 3.51, "DD-r²SCAN": 3.99, "HISS": 3.74, "r²SCAN": 2.98}, {"member": "Ti_Ga–v_Ga", "note": "It lies on site 1 of Ga's 2 kinds (4 O at a mean 1.84 Å in the crystal) and site 1 of Ga's 2 kinds (4 O at a mean 1.84 Å in the crystal). Its own record has further notes. In Ti_Ga–v_Ga(+1), Ti has left its site. In Ti_Ga–v_Ga(0), Ti has left its site. It's outside the gap in r²SCAN.", "DD-r²SCAN": 1.35, "HISS": 1.15, "r²SCAN": -0.07}, {"member": "Ti_Ga–v_O", "note": "It lies on site 2 of Ga's 2 kinds (6 O at a mean 2.00 Å in the crystal) and site 3 of O's 3 kinds (3 Ga at a mean 1.87 Å in the crystal). Its own record has further notes.", "HSE06": 3.32, "DD-r²SCAN": 3.79, "HISS": 3.55, "r²SCAN": 2.76}, {"member": "Li_Ga–Ti_Ga", "note": "It lies on site 1 of Ga's 2 kinds (4 O at a mean 1.84 Å in the crystal) and site 2 of Ga's 2 kinds (6 O at a mean 2.00 Å in the crystal). Its own record has further notes.", "DD-r²SCAN": 1.79, "r²SCAN": 0.27}, {"member": "C_O–Ti_Ga", "note": "It lies on site 2 of Ga's 2 kinds (6 O at a mean 2.00 Å in the crystal) and site 3 of O's 3 kinds (3 Ga at a mean 1.87 Å in the crystal). 0 is never the stable charge. Its own record has further notes.", "HSE06": 3.31, "DD-r²SCAN": 3.79, "HISS": 3.87, "r²SCAN": 2.24}, {"member": "N_O–Ti_Ga", "note": "It lies on site 2 of Ga's 2 kinds (6 O at a mean 2.00 Å in the crystal) and site 3 of O's 3 kinds (3 Ga at a mean 1.87 Å in the crystal). Its own record has further notes.", "HSE06": 1.76, "DD-r²SCAN": 2.58, "HISS": 2.46}, {"member": "Ti_Ga–O_i", "note": "It lies on site 2 of Ga's 2 kinds (6 O at a mean 2.00 Å in the crystal). 0 is never the stable charge. Its own record has further notes.", "HSE06": 2.69, "DD-r²SCAN": 3.27, "HISS": 3.39}, {"member": "Al_Ga–Ti_Ga", "note": "It lies on site 2 of Ga's 2 kinds (6 O at a mean 2.00 Å in the crystal) and site 2 of Ga's 2 kinds (6 O at a mean 2.00 Å in the crystal).", "HSE06": 3.49, "DD-r²SCAN": 3.97, "HISS": 3.71, "r²SCAN": 2.96}, {"member": "S_O–Ti_Ga", "note": "It lies on site 1 of O's 3 kinds (3 Ga at a mean 1.91 Å in the crystal) and site 2 of Ga's 2 kinds (6 O at a mean 2.00 Å in the crystal). Its own record has further notes.", "HSE06": 3.37, "DD-r²SCAN": 3.86, "HISS": 3.62, "r²SCAN": 2.82}, {"member": "Ca_Ga–Ti_Ga", "note": "It lies on site 2 of Ga's 2 kinds (6 O at a mean 2.00 Å in the crystal) and site 2 of Ga's 2 kinds (6 O at a mean 2.00 Å in the crystal). It's outside the gap in r²SCAN.", "HSE06": 0.49, "DD-r²SCAN": 1.28, "HISS": 1.11, "r²SCAN": -0.09}, {"member": "Ti_Ga–Zn_Ga", "note": "It lies on site 1 of Ga's 2 kinds (4 O at a mean 1.84 Å in the crystal) and site 2 of Ga's 2 kinds (6 O at a mean 2.00 Å in the crystal). Its own record has further notes. It's outside the gap in r²SCAN.", "HSE06": 0.64, "DD-r²SCAN": 1.38, "HISS": 1.18, "r²SCAN": 0.0}, {"member": "In_Ga–Ti_Ga", "note": "It lies on site 2 of Ga's 2 kinds (6 O at a mean 2.00 Å in the crystal) and site 2 of Ga's 2 kinds (6 O at a mean 2.00 Å in the crystal). Its own record has further notes.", "HSE06": 3.5, "DD-r²SCAN": 3.97, "HISS": 3.72, "r²SCAN": 2.96}]}, {"quantity": "the mean of the two charges' relaxation energies, in eV", "methods_and_checks": ["DFT, in supercells of 120 to 224 sites, with the screened hybrid HSE06, r²SCAN with 1/ε∞ of exact exchange (DD-r²SCAN), the middle-range hybrid HISS and plain r²SCAN. Each has its own band edges and its own curves, along the line between the two charges' minima. A small v is a vacancy. These missed their lab check: 20 in HSE06, mostly in GaN, were too large by 0.17 eV on average (53% of their mean), as an offset and not a factor, though changes within a host were good to 28%."], "members": [{"member": "Ti_Ga", "note": "It lies on site 2 of Ga's 2 kinds (6 O at a mean 2.00 Å in the crystal). r²SCAN's rests on an extended curve.", "HSE06": 1.07, "DD-r²SCAN": 1.15, "HISS": 1.19, "r²SCAN": 0.86}, {"member": "Ti_Ga–v_Ga", "note": "It lies on site 1 of Ga's 2 kinds (4 O at a mean 1.84 Å in the crystal) and site 1 of Ga's 2 kinds (4 O at a mean 1.84 Å in the crystal). Its own record has further notes. In Ti_Ga–v_Ga(+1), Ti has left its site. In Ti_Ga–v_Ga(0), Ti has left its site. HSE06's and r²SCAN's rest on an extended curve. In HSE06, DD-r²SCAN, HISS and r²SCAN Ti_Ga–v_Ga(0) changes its electronic state on the way to the conduction band, probably as its remaining hole hops to the carrier's atom.", "HSE06": 1.37, "DD-r²SCAN": 1.48, "HISS": 1.55}, {"member": "Ti_Ga–v_O", "note": "It lies on site 2 of Ga's 2 kinds (6 O at a mean 2.00 Å in the crystal) and site 3 of O's 3 kinds (3 Ga at a mean 1.87 Å in the crystal). Its own record has further notes. r²SCAN's rests on an extended curve.", "HSE06": 1.12, "DD-r²SCAN": 1.18, "HISS": 1.23, "r²SCAN": 1.02}, {"member": "Li_Ga–Ti_Ga", "note": "It lies on site 1 of Ga's 2 kinds (4 O at a mean 1.84 Å in the crystal) and site 2 of Ga's 2 kinds (6 O at a mean 2.00 Å in the crystal). Its own record has further notes. r²SCAN's rests on an extended curve.", "HSE06": 1.22, "DD-r²SCAN": 1.4, "HISS": 1.46, "r²SCAN": 0.82}, {"member": "C_O–Ti_Ga", "note": "It lies on site 2 of Ga's 2 kinds (6 O at a mean 2.00 Å in the crystal) and site 3 of O's 3 kinds (3 Ga at a mean 1.87 Å in the crystal). 0 is never the stable charge. Its own record has further notes. HSE06's and r²SCAN's rest on an extended curve.", "DD-r²SCAN": 1.91, "HISS": 1.84}, {"member": "N_O–Ti_Ga", "note": "It lies on site 2 of Ga's 2 kinds (6 O at a mean 2.00 Å in the crystal) and site 3 of O's 3 kinds (3 Ga at a mean 1.87 Å in the crystal). Its own record has further notes.", "HSE06": 1.35, "DD-r²SCAN": 1.45, "HISS": 1.51}, {"member": "Ti_Ga–O_i", "note": "It lies on site 2 of Ga's 2 kinds (6 O at a mean 2.00 Å in the crystal). 0 is never the stable charge. Its own record has further notes. r²SCAN's rests on an extended curve.", "HSE06": 2.1, "DD-r²SCAN": 2.18, "HISS": 2.18}, {"member": "Al_Ga–Ti_Ga", "note": "It lies on site 2 of Ga's 2 kinds (6 O at a mean 2.00 Å in the crystal) and site 2 of Ga's 2 kinds (6 O at a mean 2.00 Å in the crystal). r²SCAN's rests on an extended curve.", "HSE06": 1.09, "r²SCAN": 0.89}, {"member": "S_O–Ti_Ga", "note": "It lies on site 1 of O's 3 kinds (3 Ga at a mean 1.91 Å in the crystal) and site 2 of Ga's 2 kinds (6 O at a mean 2.00 Å in the crystal). Its own record has further notes. r²SCAN's rests on an extended curve.", "HSE06": 0.94, "DD-r²SCAN": 1.0, "HISS": 1.03, "r²SCAN": 0.81}, {"member": "Ca_Ga–Ti_Ga", "note": "It lies on site 2 of Ga's 2 kinds (6 O at a mean 2.00 Å in the crystal) and site 2 of Ga's 2 kinds (6 O at a mean 2.00 Å in the crystal). HSE06's and r²SCAN's rest on an extended curve.", "DD-r²SCAN": 1.34, "HISS": 1.43}, {"member": "Ti_Ga–Zn_Ga", "note": "It lies on site 1 of Ga's 2 kinds (4 O at a mean 1.84 Å in the crystal) and site 2 of Ga's 2 kinds (6 O at a mean 2.00 Å in the crystal). Its own record has further notes. HSE06's and r²SCAN's rest on an extended curve.", "HSE06": 1.18, "DD-r²SCAN": 1.31, "HISS": 1.38}, {"member": "In_Ga–Ti_Ga", "note": "It lies on site 2 of Ga's 2 kinds (6 O at a mean 2.00 Å in the crystal) and site 2 of Ga's 2 kinds (6 O at a mean 2.00 Å in the crystal). Its own record has further notes. r²SCAN's rests on an extended curve.", "HSE06": 1.07, "DD-r²SCAN": 1.15, "HISS": 1.19, "r²SCAN": 0.86}]}, {"quantity": "the classical barrier to capturing an electron, in eV, where the level is in the gap and the curves give one under 2.5", "methods_and_checks": ["DFT, in supercells of 120 to 224 sites, with the screened hybrid HSE06, r²SCAN with 1/ε∞ of exact exchange (DD-r²SCAN), the middle-range hybrid HISS and plain r²SCAN. Each has its own band edges and its own curves, along the line between the two charges' minima. A small v is a vacancy. These missed their lab check: half of 16 in HSE06 were 0.12 to 2.3 eV where the measured activation energy is under 0.09, so a high one doesn't show that the real capture is slow."], "members": [{"member": "Ti_Ga", "note": "It lies on site 2 of Ga's 2 kinds (6 O at a mean 2.00 Å in the crystal). r²SCAN's rests on an extended curve.", "HSE06": 0.04, "DD-r²SCAN": 0.03, "HISS": 0.04}, {"member": "Ti_Ga–v_Ga", "note": "It lies on site 1 of Ga's 2 kinds (4 O at a mean 1.84 Å in the crystal) and site 1 of Ga's 2 kinds (4 O at a mean 1.84 Å in the crystal). Its own record has further notes. In Ti_Ga–v_Ga(+1), Ti has left its site. In Ti_Ga–v_Ga(0), Ti has left its site. HSE06's is 0.5 to 0.7, by whether the extension is straight or follows the carrier's eigenvalue, whose 0.5 is usually the nearer. DD-r²SCAN's and HISS's rest on an extended curve. In HSE06, DD-r²SCAN and HISS Ti_Ga–v_Ga(0) changes its electronic state on the way to the conduction band, probably as its remaining hole hops to the carrier's atom."}, {"member": "Ti_Ga–v_O", "note": "It lies on site 2 of Ga's 2 kinds (6 O at a mean 2.00 Å in the crystal) and site 3 of O's 3 kinds (3 Ga at a mean 1.87 Å in the crystal). Its own record has further notes. DD-r²SCAN's, HISS's and r²SCAN's rest on an extended curve.", "HSE06": 0.01, "DD-r²SCAN": 0.05, "HISS": 0.06}, {"member": "Li_Ga–Ti_Ga", "note": "It lies on site 1 of Ga's 2 kinds (4 O at a mean 1.84 Å in the crystal) and site 2 of Ga's 2 kinds (6 O at a mean 2.00 Å in the crystal). Its own record has further notes. HSE06's, DD-r²SCAN's and HISS's rest on an extended curve."}, {"member": "C_O–Ti_Ga", "note": "It lies on site 2 of Ga's 2 kinds (6 O at a mean 2.00 Å in the crystal) and site 3 of O's 3 kinds (3 Ga at a mean 1.87 Å in the crystal). 0 is never the stable charge. Its own record has further notes. HSE06's and r²SCAN's rest on an extended curve."}, {"member": "N_O–Ti_Ga", "note": "It lies on site 2 of Ga's 2 kinds (6 O at a mean 2.00 Å in the crystal) and site 3 of O's 3 kinds (3 Ga at a mean 1.87 Å in the crystal). Its own record has further notes."}, {"member": "Ti_Ga–O_i", "note": "It lies on site 2 of Ga's 2 kinds (6 O at a mean 2.00 Å in the crystal). 0 is never the stable charge. Its own record has further notes. HSE06's is 0.1 to 0.3, by where the extension begins. HISS's rests on an extended curve."}, {"member": "Al_Ga–Ti_Ga", "note": "It lies on site 2 of Ga's 2 kinds (6 O at a mean 2.00 Å in the crystal) and site 2 of Ga's 2 kinds (6 O at a mean 2.00 Å in the crystal). r²SCAN's rests on an extended curve.", "HSE06": 0.03, "DD-r²SCAN": 0.03, "HISS": 0.04}, {"member": "S_O–Ti_Ga", "note": "It lies on site 1 of O's 3 kinds (3 Ga at a mean 1.91 Å in the crystal) and site 2 of Ga's 2 kinds (6 O at a mean 2.00 Å in the crystal). Its own record has further notes. r²SCAN's rests on an extended curve.", "HSE06": 0.0}, {"member": "Ca_Ga–Ti_Ga", "note": "It lies on site 2 of Ga's 2 kinds (6 O at a mean 2.00 Å in the crystal) and site 2 of Ga's 2 kinds (6 O at a mean 2.00 Å in the crystal)."}, {"member": "Ti_Ga–Zn_Ga", "note": "It lies on site 1 of Ga's 2 kinds (4 O at a mean 1.84 Å in the crystal) and site 2 of Ga's 2 kinds (6 O at a mean 2.00 Å in the crystal). Its own record has further notes."}, {"member": "In_Ga–Ti_Ga", "note": "It lies on site 2 of Ga's 2 kinds (6 O at a mean 2.00 Å in the crystal) and site 2 of Ga's 2 kinds (6 O at a mean 2.00 Å in the crystal). Its own record has further notes. r²SCAN's rests on an extended curve.", "HSE06": 0.03, "DD-r²SCAN": 0.03, "HISS": 0.04}]}, {"quantity": "the classical barrier to capturing a hole, in eV, where the level is in the gap and the curves give one under 2.5", "methods_and_checks": ["DFT, in supercells of 120 to 224 sites, with the screened hybrid HSE06, r²SCAN with 1/ε∞ of exact exchange (DD-r²SCAN), the middle-range hybrid HISS and plain r²SCAN. Each has its own band edges and its own curves, along the line between the two charges' minima. A small v is a vacancy. These missed their lab check: half of 16 in HSE06 were 0.12 to 2.3 eV where the measured activation energy is under 0.09, so a high one doesn't show that the real capture is slow."], "members": [{"member": "Ti_Ga", "note": "It lies on site 2 of Ga's 2 kinds (6 O at a mean 2.00 Å in the crystal)."}, {"member": "Ti_Ga–v_Ga", "note": "It lies on site 1 of Ga's 2 kinds (4 O at a mean 1.84 Å in the crystal) and site 1 of Ga's 2 kinds (4 O at a mean 1.84 Å in the crystal). Its own record has further notes. In Ti_Ga–v_Ga(+1), Ti has left its site. In Ti_Ga–v_Ga(0), Ti has left its site. HSE06's rests on an extended curve.", "HSE06": 0.07, "DD-r²SCAN": 0.0, "HISS": 0.02}, {"member": "Ti_Ga–v_O", "note": "It lies on site 2 of Ga's 2 kinds (6 O at a mean 2.00 Å in the crystal) and site 3 of O's 3 kinds (3 Ga at a mean 1.87 Å in the crystal). Its own record has further notes."}, {"member": "Li_Ga–Ti_Ga", "note": "It lies on site 1 of Ga's 2 kinds (4 O at a mean 1.84 Å in the crystal) and site 2 of Ga's 2 kinds (6 O at a mean 2.00 Å in the crystal). Its own record has further notes. DD-r²SCAN's, HISS's and r²SCAN's rest on an extended curve.", "HSE06": 0.01, "DD-r²SCAN": 0.05, "HISS": 0.01}, {"member": "C_O–Ti_Ga", "note": "It lies on site 2 of Ga's 2 kinds (6 O at a mean 2.00 Å in the crystal) and site 3 of O's 3 kinds (3 Ga at a mean 1.87 Å in the crystal). 0 is never the stable charge. Its own record has further notes. HSE06's is not found, as the level stops moving."}, {"member": "N_O–Ti_Ga", "note": "It lies on site 2 of Ga's 2 kinds (6 O at a mean 2.00 Å in the crystal) and site 3 of O's 3 kinds (3 Ga at a mean 1.87 Å in the crystal). Its own record has further notes. DD-r²SCAN's rests on an extended curve.", "HSE06": 0.05, "r²SCAN": 0.0}, {"member": "Ti_Ga–O_i", "note": "It lies on site 2 of Ga's 2 kinds (6 O at a mean 2.00 Å in the crystal). 0 is never the stable charge. Its own record has further notes.", "HSE06": 0.01, "DD-r²SCAN": 0.07, "HISS": 0.03, "r²SCAN": 0.01}, {"member": "Al_Ga–Ti_Ga", "note": "It lies on site 2 of Ga's 2 kinds (6 O at a mean 2.00 Å in the crystal) and site 2 of Ga's 2 kinds (6 O at a mean 2.00 Å in the crystal)."}, {"member": "S_O–Ti_Ga", "note": "It lies on site 1 of O's 3 kinds (3 Ga at a mean 1.91 Å in the crystal) and site 2 of Ga's 2 kinds (6 O at a mean 2.00 Å in the crystal). Its own record has further notes."}, {"member": "Ca_Ga–Ti_Ga", "note": "It lies on site 2 of Ga's 2 kinds (6 O at a mean 2.00 Å in the crystal) and site 2 of Ga's 2 kinds (6 O at a mean 2.00 Å in the crystal). HSE06's and DD-r²SCAN's rest on an extended curve.", "HSE06": 0.07, "DD-r²SCAN": 0.0, "HISS": 0.01}, {"member": "Ti_Ga–Zn_Ga", "note": "It lies on site 1 of Ga's 2 kinds (4 O at a mean 1.84 Å in the crystal) and site 2 of Ga's 2 kinds (6 O at a mean 2.00 Å in the crystal). Its own record has further notes. HSE06's and DD-r²SCAN's rest on an extended curve.", "HSE06": 0.04, "DD-r²SCAN": 0.01, "HISS": 0.0}, {"member": "In_Ga–Ti_Ga", "note": "It lies on site 2 of Ga's 2 kinds (6 O at a mean 2.00 Å in the crystal) and site 2 of Ga's 2 kinds (6 O at a mean 2.00 Å in the crystal). Its own record has further notes."}]}]}